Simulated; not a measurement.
{"formula": "Ag2Cr3TaS8", "space_group": "P222_1", "property": "Bader charges", "method": {"name": "r²SCAN, with Bader's analysis of the density", "program": "our DFT code", "known_error": "In our tests on over 100 crystals, our DFT code's and VASP's mean charges of an element differed by 0.01 e in the median, and by about 0.3 e at most, in perchlorates, where our DFT code's match a calculation with all the electrons."}, "notes": ["Sites are numbered by element in the order of the structure's list, and are given only where an element's atoms differ by 0.05 e or more.", "A Bader charge is not an oxidation state: in a salt it's usually smaller, and in an alloy it also counts how the atoms share the space.", "Our own script averages the atoms' charges, and gives any maximum of the density on a bond between two like atoms of a non-metal or metalloid to those atoms.", "Electrons between the atoms, as in an electride, count as an atom's unless the density has a maximum there.", "The values leave out spin–orbit coupling.", "The remaining notes are on the crystal's structure and ground state.", "Without a U, r²SCAN can turn an insulating sulfide or selenide with moments into a metal, as r²SCAN did GaV₄S₈ in our tests, though most such metals had no gap in HSE06 either.", "r²SCAN can give a metal moments that are too large, or that the real one lacks, and can choose the wrong order."], "caution": "The crystal's structure or ground state is in some doubt; see the notes after the results.", "values": {"mean_charges_e": {"Ag": 0.48, "Cr": 1.4, "Ta": 2.16, "S": -0.92}, "charges_of_unlike_sites_e": {"S1": -0.96, "S2": -0.96, "S3": -0.87, "S4": -0.87}, "mean_basin_volumes_Å3": {"Ag": 20.9, "Cr": 10.0, "Ta": 12.4, "S": 23.2}}, "structure": {"cell": {"a": 7.315, "b": 10.181, "c": 7.256}, "sites": [["Ag", "2c", 0, 0.1153, 0.25], ["Ag", "2d", 0.5, 0.3579, 0.25], ["Cr", "2a", 0.5017, 0, 0], ["Cr", "4e", 0.2549, 0.2463, 0.7528], ["Ta", "2b", 0.0328, 0.5, 0], ["S", "4e", 0.0043, 0.2634, 0.5249], ["S", "4e", 0.2314, 0.4931, 0.7422], ["S", "4e", 0.2812, 0.0142, 0.7518], ["S", "4e", 0.4978, 0.2354, 0.5347]], "relaxed_in": "r²SCAN", "starting_structure": "a calculated one from the Materials Project"}, "ground_state": {"method": "r²SCAN", "program": "our DFT code", "energy_above_hull_meV_per_atom": 14, "magnetic_order": "ferromagnetic", "kind_of_order_is_decided_in_this_method": false}, "notes_on_the_results": {"notes": ["The remaining notes are on the crystal's structure and ground state.", "The crystal lies 14 meV per atom above another structure of this formula, one from the Materials Project in space group Pmna.", "The magnetic order is undecided, since the lowest states are too close to rank with confidence."]}, "run_times": {"this_property": ["Our DFT code, r²SCAN single point with Bader charges (28 atoms, 200 k-points, spin-polarised): 3.7 min on 16 vCPUs (AMD EPYC)."]}}